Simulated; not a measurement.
{"formula": "KSi2O3N", "space_group": "P6_322", "property": "relaxed structure and formation energy", "method": {"name": "r²SCAN", "program": "dft", "known_error": "On oxides and halides in our tests, it missed measured formation enthalpies by 0.07 eV per atom and volumes by 1% on average. Its competing phases and elements may have used any of our builds. Put on one zero, their energies agreed within 0.13 meV per atom in nine of ten, but about one magnetic run in fifty ended in another state."}, "notes": ["A learned potential took the relaxation's first steps, and DFT finished it. No distortion of lower symmetry was looked for, except any that an order of spins or orbitals brings, so the crystal may be unstable against one.", "The hull is built from a list of measured and predicted phases of these elements, in the same method. Most of those were relaxed by a learned potential and then loosely by DFT, which in a few left the potential's cell as it was.", "The formation energy is relative to bcc K, diamond Si, O₂ molecules and N₂ molecules.", "Our list of phases has no other structure of this formula, so none was compared.", "The gap in r²SCAN is typically 20 to 30% too narrow, by our tests."], "structure": {"cell": {"a": 4.965, "c": 9.038}, "sites": [["K", "2b", 0, 0, 0.25], ["Si", "4f", "1/3", "2/3", 0.0694], ["O", "6g", 0.6061, 0, 0], ["N", "2c", "1/3", "2/3", 0.25]], "relaxed_in": "r²SCAN", "before_relaxation": {"source": "a calculated one, made by putting other elements into a structure from the Materials Project or the Crystallography Open Database and relaxing it with the learned potential PET-OMat", "space_group": "P6_322", "cell": {"a": 5.044, "c": 9.093}, "sites": [["K", "2b", 0, 0, 0.25], ["Si", "4f", "1/3", "2/3", 0.0694], ["O", "6g", 0.5996, 0, 0], ["N", "2c", "1/3", "2/3", 0.25]]}}, "values": {"formation_energy_eV_per_atom": -2.401, "energy_above_hull_meV_per_atom": 14, "cohesive_energy_eV_per_atom": 5.76, "band_gap_eV": 4.61, "gap_is_direct": false, "least_direct_gap_eV": 4.69, "density_g_per_cm3": 2.71, "volume_Å3_per_atom": 13.78, "magnetic_order": "none", "dimensions_of_bonding": 3, "is_polar": false, "nearest_neighbours_Å": {"Si–N": 1.63, "Si–O": 1.65, "K–N": 2.87}, "neighbours": {"K": "3 N at 2.87 Å and 6 O at 2.99 Å", "Si": "1 N at 1.63 Å and 3 O at 1.65 Å [SiNO₃ tetrahedron]", "O": "2 Si at 1.65 Å (143° apart) and 2 K at 2.99 Å", "N": "2 Si at 1.63 Å (180° apart) and 3 K at 2.87 Å"}, "shortest_distances_of_other_pairs_Å": {"Si–Si": 3.13, "K–Si": 3.3}, "lowest_mixture_of_other_formulas": [{"formula": "K2Si2O5", "space_group": "P2_1/c", "share_of_atoms": 0.643, "formation_energy_eV_per_atom": -2.738, "structure_is_by_analogy": true}, {"formula": "Si2ON2", "space_group": "Cmc2_1", "share_of_atoms": 0.357, "formation_energy_eV_per_atom": -1.831, "structure_is_from": "the Materials Project"}], "energy_above_that_mixture_meV_per_atom": 14}, "notes_on_the_results": {"notes": ["Through its 3 O and 1 N, Si shares corners with 4 Si (Si–O/N–Si 143 to 180°). That count leaves out K.", "The K₂Si₂O₅ in the mixture lies 4 meV per atom below a measured form, which is in space group Cc (COD 2003026).", "No moments survive from a start with parallel spins.", "The band gap is indirect, from a point near k = (0, 0, 0.25) to Γ. At their nearest, the two edges' k-points lie 0.17 Å⁻¹ apart. The least direct gap lies at a point near k = (0, 0, 0.1). Here k is in the reciprocal axes of the conventional cell."]}, "run_times": {"relaxation_and_ground_state": ["The learned potential PET-MAD, first guess at the structure, which DFT may not use (14 atoms): 11 s on 4 vCPUs (Intel Xeon).", "r²SCAN single point, 2 runs (14 atoms): 9 s (75 k-points, spin-polarised) and 15 s (256 k-points) on 4 vCPUs.", "r²SCAN relaxation (14 atoms, 75 k-points, 5 steps): 3 s on one H100 GPU.", "r²SCAN single point with band energies, 3 runs (14 atoms, 75 k-points): from 5 s (bands at 6 k-points) to 16 s (bands at 57 k-points) on 4 vCPUs, summing to 31 s.", "Together these used 4.4 vCPU-minutes and 3 s of an H100."]}}